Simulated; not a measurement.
{"formula": "NbS", "space_group": "Pnma", "property": "electric field gradients and quadrupole couplings", "method": {"name": "r²SCAN", "program": "dft", "known_error": "In our tests on 74 crystals, 83 quadrupole couplings of various elements lay typically 10% from the measured ones, and within 25% four times in five, though small ones can be far off."}, "notes": ["The gradients are for atoms at rest. Vzz is the tensor's principal value of largest size. A coupling is the size of eQVzz/h, for the isotope's tabulated quadrupole moment Q (Stone, IAEA, INDC(NDS)-0833, 2021)."], "caution": "Some of these results are doubtful; see the notes after them.", "structure": {"cell": {"a": 6.449, "b": 3.33, "c": 5.975}, "sites": [["Nb", "4c", 0.0104, 0.25, 0.1973], ["S", "4c", 0.2188, 0.25, 0.5767]], "relaxed_in": "r²SCAN", "starting_structure": "a calculated one from the Alexandria database"}, "values": {"sites": {"Nb": {"Vzz_1e21_V_per_m2": -2.22, "asymmetry": 0.93, "Vzz_axis": "at 37° to its shortest bond (to S)", "isotope": "93Nb", "quadrupole_coupling_size_MHz": 17.1, "highest_NQR_line_MHz": 2.64}, "S": {"Vzz_1e21_V_per_m2": 1.18, "asymmetry": 0.19, "isotope": "33S", "quadrupole_coupling_size_MHz": 1.98, "highest_NQR_line_MHz": 0.993}}}, "ground_state": {"method": "r²SCAN", "program": "dft", "energy_above_hull_meV_per_atom": 45, "magnetic_order": "none"}, "notes_on_the_results": {"notes": ["By Löwdin's projections, Nb's d orbitals hold 4.37 electrons, and dxy + dx²−y² − (dxz + dyz)/2 − dz² is −0.11, with z along the axis of Vzz. These counts move charge from anions to cations, so they compare only between sites with like neighbours, and to about 0.03 electron. A positive imbalance makes Vzz more positive, but uneven p orbitals, which aren't counted, often outweigh it.", "At S, a coarser mesh of k-points may change the gradient by up to a quarter, or by 0.04 × 10²¹ V/m² where it is small.", "Where the asymmetry is near 1, Vzz's sign and axis say little."]}, "run_times": {"this_property": ["r²SCAN single point with electric field gradients, 2 runs (8 atoms): 9 s (1,456 k-points) and 14 s (3,060 k-points) on 16 vCPUs (AMD EPYC).", "r²SCAN single point (8 atoms, 660 k-points): 19 s on 4 vCPUs (AMD EPYC).", "Together these used 7.4 vCPU-minutes."]}}